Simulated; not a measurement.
{"formula": "Ag2In2SeS3", "space_group": "C2", "property": "point defect", "of": {"defect": "Se vacancy"}, "method": {"name": "HSE06 supercell at one k-point, with the atoms held where r²SCAN+rVV10 left them after a search in PBEsol, and corrected for its size", "program": "VASP 6.6.1, with our DFT code for the band gap and the permittivities, and pydefect 0.10.1 for the correction", "known_error": "Seven anion vacancies' levels were 0.5 eV from measured ones on average."}, "notes": ["Charges from +2 to −2 were calculated, in a supercell of 48 atoms whose images lie 10.9 Å apart. There, at one mean-value k-point, away from Γ, VASP relaxed 13 defect structures with PBEsol, and then, with r²SCAN+rVV10, the best at each charge that the defect held. A relaxation stops, often at its first step in the second functional, once it is predicted to gain under 4 meV more in the first or 8 meV in the second, and that gain is counted. One that runs out of steps may have up to 50 meV left. The size correction (after Kumagai and Oba) uses a static permittivity of 9.8 to 10.5 by axis.", "The remaining notes are on the crystal's structure and ground state.", "r²SCAN+rVV10 puts Cu's and Ag's filled d levels too high, so such a compound's gap is typically 0.6 to 1.1 eV too narrow, and can close."], "values": {"host_band_gap_eV": 1.34, "stable_charges": [2, 0], "further_charges_may_be_stable": true, "transition_levels": [{"charges": "+2/0", "above_valence_band_eV": 0.38, "below_conduction_band_eV": 0.97}]}, "structure": {"cell": {"a": 12.827, "b": 5.879, "c": 5.974, "beta": 117.4}, "sites": [["Ag", "4c", 0.1346, 0, 0.8647], ["In", "4c", 0.1251, 0.4866, 0.377], ["Se", "2a", 0, 0.7459, 0], ["S", "2b", 0, 0.2502, 0.5], ["S", "4c", 0.2479, 0.2338, 0.2631]], "relaxed_in": "r²SCAN+rVV10", "starting_structure": "a calculated one from the Open Quantum Materials Database"}, "ground_state": {"method": "r²SCAN+rVV10", "program": "our DFT code", "energy_above_hull_meV_per_atom": 7, "magnetic_order": "none"}, "notes_on_the_results": {"notes": ["VASP then ran HSE06 on five of the defect's structures and on the perfect cell, with the atoms held. Those are the states that were stable in r²SCAN or might become so, and the hybrid hasn't tested any other charge. The valence-band top is the perfect cell's highest level, moved by r²SCAN's step from its k-point to the true top, and the gap of 1.3 eV is HSE06's by our DFT code.", "As the Fermi level rises through the gap, the defect's charge goes from +2 to 0. (+2/0) lies 0.38 eV above the valence-band top and 0.97 eV below the conduction-band bottom. It takes more than one electron at once, and there the charge +1 lies at most 0.38 eV higher (which is what a free hole adds to the charge of 0), so the size of any negative U isn't known. No negative state was found to be stable in the gap (though the crossing (0/−1) lies only 0.24 eV inside the conduction band).", "Counting from the valence-band top, the study from r²SCAN+rVV10's energies, in the same gap, has (+2/0) at 0.26 eV; (0/−1) at 1.28 eV.", "At a charge of +2, its 2 nearest In (at first 2.58 Å away) move about 0.9 Å outwards, and its 2 nearest Ag (at first 2.67 Å away) move about 0.5 Å outwards. At a charge of 0, its 2 nearest In (at first 2.58 Å away) move about 0.5 Å inwards, and its 2 nearest Ag (at first 2.67 Å away) move about 0.4 Å outwards."]}, "run_times": {"this_property": ["Our DFT code, r²SCAN single point, 2 runs (8 atoms): 11 s (48 k-points) and 28 s (200 k-points) on 4 vCPUs (AMD EPYC).", "Our DFT code, r²SCAN single point with band energies (8 atoms, 128 k-points, bands at 194 k-points): 14 s on 16 vCPUs (AMD EPYC).", "Our DFT code, r²SCAN single point with band energies, 2 runs (8 atoms): 16 s (128 k-points, bands at 5 k-points) and 19 s (5×5×5 k-mesh, bands at 4 k-points) on 4 vCPUs (AMD EPYC).", "Our DFT code, HSE06 single point with band energies (8 atoms, 75 k-points, bands at 1 k-point): 1.7 min on 16 vCPUs (AMD EPYC).", "Our DFT code, r²SCAN DFPT Γ-point phonons, permittivity and Born charges with their ground state (8 atoms, 200 k-points, further k-points of its own for the field's response): 1.9 min on 16 vCPUs (AMD EPYC).", "pydefect, finite-size charge corrections, 20 runs: 2 to 4 s each on 4 vCPUs, summing to 42 s.", "Its runs, timed or not, include those on the perfect crystal, and the semilocal search for the defect's structures."]}}